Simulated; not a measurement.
{"formula": "Sc2IrGa5", "space_group": "I4/mmm", "property": "Bader charges", "method": {"name": "r²SCAN, with Bader's analysis of the density", "program": "our DFT code", "known_error": "In our tests on over 100 crystals, our DFT code's and VASP's mean charges of an element differed by 0.01 e in the median, and by about 0.3 e at most, in perchlorates, where our DFT code's match a calculation with all the electrons."}, "notes": ["Sites are numbered by element in the order of the structure's list, and are given only where an element's atoms differ by 0.05 e or more.", "A Bader charge is not an oxidation state: in a salt it's usually smaller, and in an alloy it also counts how the atoms share the space.", "Our own script averages the atoms' charges, and gives any maximum of the density on a bond between two like atoms of a non-metal or metalloid to those atoms.", "Electrons between the atoms, as in an electride, count as an atom's unless the density has a maximum there.", "The values leave out spin–orbit coupling."], "values": {"mean_charges_e": {"Sc": 1.47, "Ir": -1.44, "Ga": -0.3}, "charges_of_unlike_sites_e": {"Ga1": -0.48, "Ga2": -0.25}, "mean_basin_volumes_Å3": {"Sc": 10.5, "Ir": 23.4, "Ga": 17.1}}, "structure": {"cell": {"a": 5.654, "c": 8.107}, "sites": [["Sc", "4c", 0, 0.5, 0], ["Ir", "2a", 0, 0, 0], ["Ga", "2b", 0, 0, 0.5], ["Ga", "8f", 0.25, 0.25, 0.25]], "relaxed_in": "r²SCAN", "starting_structure": "a calculated one from the Alexandria database"}, "ground_state": {"method": "r²SCAN", "program": "our DFT code", "energy_above_hull_meV_per_atom": 129, "magnetic_order": "none"}, "run_times": {"this_property": ["Our DFT code, r²SCAN single point with Bader charges (8 atoms, 9×9×9 k-mesh): 30 s on 4 vCPUs (Intel Xeon)."]}}